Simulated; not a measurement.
{"material": "amorphous SiO₂/largely crystalline HfO₂ with an oxide layer of 75% Al and 25% La", "family": "dipole layers between amorphous silica and largely crystalline hafnia", "design": {"dopant": "Al", "codopant": "La", "share": 25}, "added_cations_1e14_per_cm2": {"Al": 5.44, "La": 1.81}, "method": "Learned potentials made this structure. NEP89 quenched the two films, and PET-MAD relaxed them, and then, with every mass set to 25 u, melted the middle of the stack at 5000 K, held it at 3200 K for 4.5 ps, cooled it to 1400 K in 9 ps and then to 100 K, and relaxed it. r²SCAN at 500 eV (PAW, Γ point, dipole correction) then relaxed it for up to 12 steps, towards 0.12 eV/Å. Atoms tagged 0 stayed where the potentials put them, and those tagged 2 moved as one body. The undoped stacks' and crystalline oxides' values were calculated beforehand in the DFT code, with the same PAW files. A threshold shift is the vacuum step of a blank, which is the same stack with a layer of HfO₂, less this stack's.", "check_against_measurements": "This method missed its check: for six elements, differences between mean shifts were 0.32 V off, where 0.25 was allowed and predicting no change gives 0.44. That supports a large change's direction, and not its size. The other quantities are unchecked. Measured with Al alone, in other stacks: +40 mV for each 10¹⁴/cm² (Suarez-Segovia et al., IEEE Electron Device Letters), and +0.12 V for 0.56 nm of its oxide (Zheng et al., IEEE Transactions on Electron Devices, 2022).", "limits": "There is no silicon channel, gate metal or fixed charge, and the layer was put at the interface by hand. The potentials have no explicit long-range electrostatics. PET-MAD's energies favour large dipoles more than r²SCAN's do, so it probably exaggerates differences between layers. The slab's free faces can set its gap. The melt's height is fixed by an assumed volume for each oxide, which the added thickness mostly repeats.", "note": "This is one small glass. Its step scatters from glass to glass by 0.6 to 1.2 V, depending on the layer, so only the mean of many is a prediction. A state's shares are as the DFT code divides it among the atoms, and another division would give other shares.", "zero_of_the_shifts": "The blank only adds HfO₂ to HfO₂, which should shift nothing, yet its vacuum step lies 0.26 ± 0.05 V from that of the stack with no layer, for an unknown cause. So the zero of these shifts is unsure by about that much, and those from the blank were mostly more negative than the measured ones. This layer's mean shift is negative from the blank and positive from the stack with no layer, so the calculation doesn't show which way it moves a threshold.", "threshold_shift_of_all_cells_V": {"mean": -0.22, "standard_error": 0.081, "cells": 126, "mean_from_the_stack_with_no_layer": 0.052}, "r2SCAN": {"vacuum_step_hafnia_less_silica_eV": -2.41, "slab_gap_eV": 3.883, "highest_filled_state_shares": {"O": 0.95, "Si": 0.01, "Hf": 0.02, "La": 0.01, "Al": 0.01}, "lowest_empty_state_shares": {"O": 0.39, "Si": 0.0, "Hf": 0.59, "La": 0.01, "Al": 0.0}, "threshold_shift_V": 0.708, "largest_force_left_eV_per_angstrom": 0.098, "dopants": {"Al": {"effective_coordination_number": 4.01, "oxygen_bond_angstrom": 1.779, "share_of_its_oxygens_on_Si": 0.42, "share_of_its_oxygens_on_Hf": 0.67}, "La": {"effective_coordination_number": 6.1, "oxygen_bond_angstrom": 2.472, "share_of_its_oxygens_on_Si": 0.15, "share_of_its_oxygens_on_Hf": 0.92}}, "Si_O_Si_bridges": 40, "oxygens_on_one_Si": 16, "O_O_bonds": 0}, "structure_from_the_learned_potentials": {"cell_angstrom": [10.5, 10.5, 29.0], "elements": "O O O O O Si Si Si Si O Si Si O O O O O O O O Si Si O O Si Si O O O O Si O O Si Si O O Si O O Si Si Si Si O Si O O O O O O Si Si O O O Si O O O O O Si O O O O O Si O O Hf O Hf Hf Hf Hf O O O O O O O O O O O Hf O O O O O O O O O O O O O O Hf Hf Hf O O O O O Hf Hf Hf O O O O O Hf Hf Hf Hf Hf Hf O Hf O Hf Hf O O O O O Hf Hf O O Hf O O O O O O O O La O Al Al Al O Al La O O Al O Al O O", "tags": "01101001111001001110010101100011110000111111101110000111000000000011100122111121112121122122212112121221121221212121121212212222112211112122211211111111111111111111", "positions_angstrom": [[1.5, 6.109, 8.749], [0.578, 1.361, 11.902], [10.128, 9.396, 12.053], [9.453, 1.032, 5.422], [8.147, 7.864, 11.699], [4.208, 8.184, 6.427], [9.647, 2.476, 6.217], [0.109, 2.966, 14.681], [9.763, 7.843, 11.599], [4.829, 0.306, 11.477], [8.114, 4.563, 9.626], [3.072, 6.487, 8.616], [7.533, 4.379, 8.118], [6.766, 7.276, 13.891], [8.498, 3.562, 5.804], [2.8, 2.696, 7.741], [2.086, 1.716, 9.907], [1.035, 3.918, 11.372], [4.946, 5.576, 12.436], [9.347, 2.106, 7.78], [7.524, 4.675, 6.532], [0.618, 4.976, 12.569], [7.769, 8.031, 7.861], [3.098, 2.454, 12.155], [6.704, 9.218, 7.891], [10.49, 6.573, 9.018], [5.551, 7.963, 11.636], [3.265, 4.152, 5.657], [8.193, 6.123, 6.148], [9.105, 8.671, 5.621], [1.722, 2.399, 11.34], [6.198, 2.776, 12.033], [9.467, 0.428, 9.886], [7.48, 2.036, 11.193], [9.963, 10.041, 5.934], [0.976, 9.902, 5.414], [5.645, 8.907, 6.706], [2.952, 1.328, 8.606], [6.747, 1.19, 10.061], [4.566, 1.582, 14.267], [6.831, 8.254, 12.559], [4.278, 6.938, 11.612], [9.82, 0.418, 11.488], [5.561, 2.22, 15.453], [10.262, 6.396, 12.275], [2.338, 2.895, 6.185], [8.461, 1.127, 12.104], [3.764, 6.603, 10.105], [7.056, 5.263, 10.609], [3.351, 7.867, 7.78], [0.69, 3.065, 6.052], [9.98, 10.101, 7.556], [4.397, 5.188, 6.295], [5.46, 0.197, 10.006], [5.942, 9.283, 9.346], [5.4, 3.83, 15.396], [5.934, 4.643, 6.092], [2.359, 10.478, 6.029], [3.961, 5.355, 7.863], [3.424, 9.337, 5.607], [2.252, 0.192, 7.661], [2.692, 1.472, 5.434], [4.458, 0.77, 8.87], [8.807, 7.499, 6.754], [10.143, 7.243, 7.617], [4.354, 6.725, 5.68], [10.357, 7.749, 10.108], [9.532, 5.34, 9.44], [8.378, 3.157, 10.437], [9.003, 0.622, 8.337], [7.481, 0.161, 7.908], [1.918, 2.018, 17.545], [3.954, 5.028, 23.157], [5.104, 3.277, 23.582], [8.161, 8.631, 19.517], [6.958, 8.805, 15.35], [5.419, 5.685, 14.591], [2.771, 1.385, 15.73], [10.354, 3.287, 23.586], [3.845, 10.259, 18.775], [6.72, 10.266, 19.904], [1.29, 8.272, 17.795], [2.662, 3.285, 23.533], [1.863, 5.367, 13.45], [5.425, 5.028, 21.768], [9.371, 3.285, 19.47], [1.063, 7.838, 14.611], [5.424, 8.53, 21.766], [10.351, 10.286, 23.581], [5.635, 10.402, 17.981], [7.909, 10.284, 23.531], [7.951, 8.534, 21.574], [5.425, 1.531, 21.763], [9.381, 6.917, 19.394], [2.66, 10.282, 23.528], [7.702, 5.19, 17.741], [3.781, 6.598, 14.996], [2.704, 1.537, 21.573], [9.248, 10.225, 19.358], [2.702, 8.535, 21.569], [1.544, 6.886, 19.897], [5.101, 10.28, 23.578], [5.099, 6.778, 23.581], [10.19, 3.774, 16.07], [0.329, 8.85, 16.013], [1.29, 10.286, 22.055], [2.661, 1.455, 19.445], [7.953, 5.032, 21.576], [10.35, 6.783, 23.582], [6.923, 9.598, 13.473], [7.908, 6.787, 23.532], [6.84, 6.693, 19.891], [6.543, 3.281, 22.056], [8.26, 1.469, 19.397], [1.293, 3.287, 22.058], [9.269, 1.66, 17.502], [0.763, 5.102, 18.095], [7.954, 1.536, 21.575], [6.612, 1.688, 18.215], [7.911, 3.284, 23.533], [5.92, 6.566, 18.061], [3.952, 8.53, 23.154], [9.202, 8.533, 23.159], [8.366, 5.071, 19.554], [6.539, 6.78, 22.057], [9.206, 5.033, 23.16], [2.658, 6.785, 23.524], [3.957, 1.53, 23.157], [4.127, 7.306, 18.742], [0.23, 3.141, 17.956], [6.541, 10.282, 22.056], [0.174, 8.535, 21.769], [4.167, 2.712, 19.446], [6.428, 6.767, 16.11], [5.076, 4.754, 18.131], [6.869, 3.478, 19.95], [9.206, 1.536, 23.16], [2.598, 8.566, 19.349], [0.176, 1.539, 21.77], [2.703, 5.03, 21.571], [1.288, 6.784, 22.053], [8.792, 9.749, 15.824], [5.455, 9.717, 16.121], [0.174, 5.034, 21.767], [1.465, 3.086, 19.837], [1.588, 10.272, 19.964], [7.207, 4.804, 13.684], [9.781, 1.612, 14.68], [9.785, 7.166, 16.71], [8.663, 5.476, 15.446], [4.615, 1.691, 16.742], [4.625, 1.722, 12.47], [0.271, 6.814, 18.259], [8.673, 1.084, 15.884], [7.05, 1.641, 15.51], [2.421, 6.94, 13.942], [2.96, 4.994, 19.224], [1.694, 2.674, 14.758], [1.735, 10.3, 15.824], [5.661, 3.166, 18.691], [10.121, 4.08, 13.57], [6.47, 4.638, 12.11], [3.1, 7.572, 12.468], [6.887, 8.622, 17.928]]}, "structure_after_r2SCAN": {"cell_angstrom": [10.5, 10.5, 29.0], "elements": "O O O O O Si Si Si Si O Si Si O O O O O O O O Si Si O O Si Si O O O O Si O O Si Si O O Si O O Si Si Si Si O Si O O O O O O Si Si O O O Si O O O O O Si O O O O O Si O O Hf O Hf Hf Hf Hf O O O O O O O O O O O Hf O O O O O O O O O O O O O O Hf Hf Hf O O O O O Hf Hf Hf O O O O O Hf Hf Hf Hf Hf Hf O Hf O Hf Hf O O O O O Hf Hf O O Hf O O O O O O O O La O Al Al Al O Al La O O Al O Al O O", "tags": "01101001111001001110010101100011110000111111101110000111000000000011100122111121112121122122212112121221121221212121121212212222112211112122211211111111111111111111", "positions_angstrom": [[1.5, 6.109, 8.749], [0.547, 1.387, 11.894], [10.097, 9.409, 12.05], [9.453, 1.032, 5.422], [8.119, 7.884, 11.669], [4.208, 8.184, 6.427], [9.647, 2.476, 6.217], [0.009, 2.924, 14.563], [9.735, 7.858, 11.575], [4.804, 0.278, 11.459], [8.098, 4.58, 9.624], [3.072, 6.487, 8.616], [7.533, 4.379, 8.118], [6.722, 7.23, 13.835], [8.498, 3.562, 5.804], [2.8, 2.696, 7.741], [2.049, 1.684, 9.888], [0.995, 3.929, 11.304], [4.878, 5.559, 12.409], [9.347, 2.106, 7.78], [7.524, 4.675, 6.532], [0.539, 4.96, 12.505], [7.769, 8.031, 7.861], [3.079, 2.501, 12.08], [6.704, 9.218, 7.891], [10.492, 6.578, 9.016], [5.509, 7.94, 11.605], [3.265, 4.152, 5.657], [8.193, 6.123, 6.148], [9.105, 8.671, 5.621], [1.688, 2.412, 11.293], [6.15, 2.771, 11.996], [9.454, 0.431, 9.887], [7.455, 2.042, 11.176], [9.963, 10.041, 5.934], [0.976, 9.902, 5.414], [5.645, 8.907, 6.706], [2.952, 1.328, 8.606], [6.731, 1.182, 10.054], [4.472, 1.542, 14.18], [6.79, 8.233, 12.522], [4.23, 6.932, 11.606], [9.794, 0.433, 11.484], [5.444, 2.186, 15.362], [10.189, 6.39, 12.247], [2.338, 2.895, 6.185], [8.429, 1.134, 12.094], [3.723, 6.594, 10.112], [7.028, 5.273, 10.606], [3.351, 7.867, 7.78], [0.69, 3.065, 6.052], [9.98, 10.101, 7.556], [4.397, 5.188, 6.295], [5.451, 0.183, 9.994], [5.941, 9.273, 9.344], [5.255, 3.792, 15.318], [5.934, 4.643, 6.092], [2.359, 10.478, 6.029], [3.961, 5.355, 7.863], [3.424, 9.337, 5.607], [2.252, 0.192, 7.661], [2.692, 1.472, 5.434], [4.458, 0.77, 8.87], [8.807, 7.499, 6.754], [10.143, 7.243, 7.617], [4.354, 6.725, 5.68], [10.372, 7.761, 10.107], [9.514, 5.365, 9.46], [8.353, 3.167, 10.431], [9.003, 0.622, 8.337], [7.481, 0.161, 7.908], [1.808, 2.034, 17.422], [3.808, 5.021, 23.037], [4.958, 3.27, 23.462], [8.015, 8.639, 19.4], [6.846, 8.766, 15.31], [5.292, 5.658, 14.546], [2.656, 1.354, 15.621], [10.208, 3.28, 23.466], [3.695, 10.247, 18.638], [6.558, 10.25, 19.783], [1.155, 8.273, 17.688], [2.516, 3.278, 23.412], [1.755, 5.33, 13.436], [5.278, 5.021, 21.648], [9.231, 3.27, 19.375], [0.956, 7.811, 14.533], [5.277, 8.523, 21.645], [10.204, 10.279, 23.46], [5.484, 10.41, 17.85], [7.762, 10.277, 23.411], [7.804, 8.527, 21.454], [5.279, 1.524, 21.643], [9.24, 6.939, 19.302], [2.513, 10.274, 23.408], [7.583, 5.173, 17.643], [3.639, 6.512, 15.027], [2.557, 1.53, 21.453], [9.095, 10.232, 19.278], [2.555, 8.528, 21.448], [1.394, 6.885, 19.773], [4.955, 10.273, 23.458], [4.953, 6.771, 23.46], [10.116, 3.74, 15.953], [0.202, 8.842, 15.908], [1.143, 10.279, 21.935], [2.532, 1.448, 19.324], [7.806, 5.025, 21.456], [10.204, 6.776, 23.462], [6.849, 9.568, 13.445], [7.761, 6.78, 23.411], [6.704, 6.689, 19.785], [6.396, 3.274, 21.936], [8.114, 1.482, 19.287], [1.146, 3.28, 21.937], [9.138, 1.649, 17.401], [0.541, 5.097, 18.025], [7.808, 1.529, 21.455], [6.474, 1.693, 18.114], [7.765, 3.277, 23.413], [5.774, 6.568, 17.975], [3.806, 8.522, 23.034], [9.056, 8.526, 23.039], [8.262, 5.072, 19.442], [6.392, 6.773, 21.936], [9.059, 5.026, 23.04], [2.512, 6.778, 23.404], [3.811, 1.523, 23.036], [3.986, 7.299, 18.645], [0.094, 3.117, 17.853], [6.394, 10.275, 21.936], [0.027, 8.528, 21.649], [4.034, 2.708, 19.338], [6.295, 6.741, 16.035], [4.936, 4.756, 18.034], [6.728, 3.482, 19.837], [9.06, 1.528, 23.04], [2.459, 8.57, 19.228], [0.029, 1.532, 21.649], [2.557, 5.023, 21.451], [1.141, 6.777, 21.933], [8.674, 9.738, 15.76], [5.312, 9.691, 16.004], [0.027, 5.027, 21.647], [1.32, 3.068, 19.718], [1.452, 10.272, 19.849], [7.108, 4.758, 13.669], [9.672, 1.576, 14.586], [9.642, 7.184, 16.622], [8.584, 5.468, 15.328], [4.499, 1.653, 16.651], [4.574, 1.718, 12.397], [0.126, 6.833, 18.17], [8.558, 1.057, 15.785], [6.937, 1.621, 15.434], [2.33, 6.892, 13.922], [2.8, 4.988, 19.082], [1.592, 2.617, 14.61], [1.624, 10.281, 15.756], [5.524, 3.171, 18.582], [10.017, 4.037, 13.454], [6.405, 4.622, 12.076], [3.069, 7.554, 12.492], [6.751, 8.616, 17.804]]}, "run_times": ["melt and quench of 2 cells with the learned potential PET-MAD, 64 runs (164 atoms): 3,128 to 5,920 s each on 4 vCPUs (AMD EPYC).", "r²SCAN relaxation, 128 runs (164 atoms): 128 to 1,549 s each on 16 vCPUs (AMD EPYC, Intel Xeon).", "HSE06 single point, 4 runs (164 atoms): 584 to 747 s each on 16 vCPUs (Intel Xeon)."]}